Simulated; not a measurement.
{"formula": "C10H4CuN5O2", "space_group": "P-1", "property": "band gap under pressure", "method": {"name": "r²SCAN+rVV10, from cells of slightly less and more volume with the shape and atoms relaxed, at 0 K", "program": "dft", "known_error": "In our tests of r²SCAN on nine mostly stiff crystals without moments, the gap's dE/d ln V was on average 1.0 eV from the measured one and its dE/dP 7 meV per GPa, though a soft crystal's error per GPa can be many times that."}, "notes": ["The remaining notes are on the crystal's structure and ground state.", "r²SCAN+rVV10 puts Cu's and Ag's filled d levels too high, so such a compound's gap is typically 0.6 to 1.1 eV too narrow, and can close."], "caution": "Some of these results are doubtful; see the notes after them.", "structure": {"cell": {"a": 7.241, "b": 8.039, "c": 8.977, "alpha": 86.83, "beta": 74.94, "gamma": 90.03}, "sites": [["Cu", "2i", 0.1663, 0.1861, 0.1487], ["C", "2i", 0.1428, 0.3293, 0.5976], ["C", "2i", 0.2115, 0.8145, 0.596], ["C", "2i", 0.2369, 0.1625, 0.8066], ["C", "2i", 0.2689, 0.5571, 0.051], ["C", "2i", 0.2814, 0.2294, 0.6554], ["C", "2i", 0.2911, 0.7319, 0.0071], ["C", "2i", 0.3397, 0.9474, 0.3489], ["C", "2i", 0.3687, 0.8344, 0.4652], ["C", "2i", 0.4278, 0.3593, 0.4157], ["C", "2i", 0.4553, 0.2404, 0.5438], ["O", "2i", 0.0271, 0.6527, 0.3409], ["O", "2i", 0.4493, 0.5893, 0.6968], ["N", "2i", 0.0757, 0.8124, 0.699], ["N", "2i", 0.194, 0.1191, 0.9371], ["N", "2i", 0.239, 0.4026, 0.4553], ["N", "2i", 0.2476, 0.418, 0.0906], ["N", "2i", 0.3085, 0.0442, 0.2578], ["H", "2i", 0.1755, 0.4871, 0.3951], ["H", "2i", 0.2119, 0.8016, 0.1034], ["H", "2i", 0.2348, 0.7591, 0.9071], ["H", "2i", 0.4423, 0.7677, -0.0233]], "relaxed_in": "r²SCAN+rVV10", "starting_structure": "a measured one from the Crystallography Open Database"}, "values": {"gap_slope_with_pressure_meV_per_GPa": null, "gap_slope_with_log_volume_eV": null, "least_direct_gap_slope_with_log_volume_eV": null, "hydrostatic_bulk_modulus_GPa": null}, "ground_state": {"method": "r²SCAN+rVV10", "program": "dft", "energy_above_hull_meV_per_atom": 298, "band_gap_eV": 1.01, "magnetic_order": "none"}, "notes_on_the_results": {"notes": ["Under pressure the structure rearranges, with atoms moving by up to 0.17 Å, so the numbers that follow may be far off, and don't count as results. With 2% less and more volume (steps of 0.02 in ln V), and the shape and atoms relaxed, the pressure changes by +0.39 and −0.34 GPa, which is a bulk modulus of 18.1 GPa. Each 1% of volume changes a by 0.58%, b by 0.31% and c by 0.30%, and the angles too. The r²SCAN+rVV10 gap changes by −34 meV when squeezed and by +32 meV when stretched, so dE/d ln V is 1.64 eV and dE/dP is −90.4 meV per GPa. The least direct gap changes by −29 meV when squeezed and by +28 meV when stretched, so its dE/d ln V is 1.44 eV and its dE/dP is −79.6 meV per GPa.", "Its elastic constants didn't settle whether the structure is mechanically stable, and these results are for it with its symmetry kept.", "The remaining notes are on the crystal's structure and ground state.", "Its volume ends 6% smaller than in the measured structure from which it began. The calculation leaves out thermal and zero-point expansion."]}, "run_times": {"this_property": ["r²SCAN+rVV10 relaxation in a fixed cell, 11 runs (44 atoms, 80 k-points): from 24 s (1 step) to 94 s (9 steps) on 16 vCPUs (AMD EPYC), summing to 13 min.", "r²SCAN+rVV10 single point with band energies, 3 runs (44 atoms): from 17 s to 34 s (both of those: 24 k-points, bands at 61 k-points) on 16 vCPUs, summing to 73 s.", "Together these used 3.9 vCPU-hours."]}}